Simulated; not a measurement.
{"formula": "In2GaCl3", "space_group": "P-1", "property": "spin–orbit splittings at the band edges", "method": {"name": "r²SCAN with spin–orbit coupling", "program": "dft", "known_error": "In our tests on 11 semiconductors with no atom heavier than tellurium, r²SCAN's split-off energies were typically 5% under the measured ones (in Carrier and Wei, arXiv:cond-mat/0403409), while its gaps are usually too narrow, and its spin splittings have had only one test against measurement (Sakano et al., arXiv:1205.3005)."}, "notes": ["The bands, and so the gap, were made self-consistent with spin–orbit coupling, with no atom moved.", "The crystal has an inversion, which with time reversal keeps every level twofold, so no band's spins are split.", "Coordinates of k are in the reciprocal axes of the conventional cell.", "The remaining notes are on the crystal's structure and ground state.", "The gap of a halide in r²SCAN+rVV10 is typically 25 to 35% too narrow, by our tests."], "structure": {"cell": {"a": 6.06, "b": 7.613, "c": 7.67, "alpha": 100.92, "beta": 103.9, "gamma": 103.43}, "sites": [["In", "2i", 0.0898, 0.3146, 0.0288], ["In", "2i", 0.2598, 0.3371, 0.6455], ["Ga", "2i", 0.4214, 0.9506, 0.6869], ["Cl", "2i", 0.1229, 0.0711, 0.2607], ["Cl", "2i", 0.2565, 0.6029, 0.4185], ["Cl", "2i", 0.3901, 0.7523, 0.9186]], "relaxed_in": "r²SCAN+rVV10", "starting_structure": "a calculated one from the Alexandria database"}, "values": {"r²SCAN_gap_without_the_coupling_eV": 1.34, "r²SCAN_gap_with_the_coupling_eV": 1.32, "valence_top_at": "near k = (−0.48, 0.27, 0.25)", "conduction_bottom_at": "near k = (−0.59, 0.23, 0.22)", "valence_spin_splitting_meV": 0, "valence_spin_splitting_coefficient_α_eV_Å": 0, "conduction_spin_splitting_meV": 0, "conduction_spin_splitting_coefficient_α_eV_Å": 0}, "ground_state": {"method": "r²SCAN+rVV10", "program": "dft", "energy_above_hull_meV_per_atom": 76, "magnetic_order": "none"}, "notes_on_the_results": {"notes": ["Without the coupling, neither edge is a threefold level that lies clear of the other bands, so no split-off energy is given."]}, "run_times": {"this_property": ["r²SCAN single point (12 atoms, 36 k-points): 11 s on 4 vCPUs (Intel Xeon).", "r²SCAN single point (12 atoms, 120 k-points): 13 s on 16 vCPUs (Intel Xeon).", "r²SCAN single point with band energies, 3 runs (12 atoms, 36 k-points): from 5 s (bands at 45 k-points) to 11 s (bands at 145 k-points) on 16 vCPUs, summing to 25 s.", "r²SCAN single point with band energies (12 atoms, 36 k-points, bands at 15 k-points): 19 s on 4 vCPUs (Intel Xeon).", "r²SCAN+SOC single point with band energies (12 atoms, 36 k-points, with a search for the band edges over many further k-points): 21 s on 16 vCPUs (Intel Xeon).", "Together these used 18 vCPU-minutes."]}}